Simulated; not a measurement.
{"formula": "CuGaSeS", "space_group": "Cc", "property": "surface energy and band edges", "of": {"face": "(1 1 -1)", "terminations": ["Cu, with S at 0.46 Å beneath it as cut", "Se, with Ga at 0.64 Å, Se at 1.25 Å and Ga at 1.91 Å beneath it as cut"]}, "method": {"name": "r²SCAN on a slab, with HSE06 for the band edges that are marked so", "program": "dft", "known_error": "In our tests on ten faces, ionisation energies were on average 0.4 eV off in HSE06 and 0.8 in r²SCAN, and up to 1.1 and 1.7 too low (MgO), and seven faces' affinities 0.3 and 0.4 eV off on average, and up to 0.9 and 1.2; the surface energy is untested."}, "notes": ["The cut breaks 9.1 Cu–Se (2.43 Å) and 3.0 Ga–S (2.31 Å) bonds per nm², for the two new faces together.", "The slab's two sides differ, so its energy and stress are their means, and any pair of numbers is in the order of the terminations.", "The slab is bare and stoichiometric. A learned potential (PET-OMat) chose its cut and starting positions, from which r²SCAN relaxed it, with its middle held. A reconstruction may have been missed.", "The remaining notes are on the crystal's structure and ground state.", "r²SCAN puts Cu's and Ag's filled d levels too high, so such a compound's gap is typically 0.6 to 1.1 eV too narrow, and can close."], "values": {"mean_surface_energy_J_per_m2": 0.49, "ionisation_energy_eV": [5.19, 5.14], "electron_affinity_eV": [4.28, 4.23], "ionisation_energy_hse06_eV": [5.8, 5.69], "electron_affinity_hse06_eV": [4.07, 3.95], "mean_tensile_surface_stress_averaged_over_directions_N_per_m": 0.0, "outer_atoms_move_out_from_slab_middle_A": [{"Cu": -0.78}, {"Se": -0.02}]}, "structure": {"cell": {"a": 7.725, "b": 7.727, "c": 6.614, "beta": 125.33}, "sites": [["Cu", "4a", 0, 0.1403, 0], ["Ga", "4a", 0.0201, 0.3806, 0.5007], ["Se", "4a", 0.1366, 0.1216, 0.7502], ["S", "4a", 0.139, 0.3764, 0.2509]], "relaxed_in": "r²SCAN", "starting_structure": "a calculated one from the Open Quantum Materials Database", "slab": {"atoms": 40, "thickness_A": 24.3, "surface_cell": {"a": 5.46, "b": 6.64, "gamma": 114.1}}}, "ground_state": {"method": "r²SCAN", "program": "dft", "energy_above_hull_meV_per_atom": 5, "magnetic_order": "none"}, "notes_on_the_results": {"notes": ["Another cut of this face gives 0.54 J/m², as the mean of its two sides."]}, "run_times": {"this_property": ["The learned potential PET-OMat, first guess at the structure, which DFT may not use (8 atoms): 7 s on 4 vCPUs (Intel Xeon).", "The learned potential PET-OMat, screening and relaxations of candidate slabs, 3 runs (at most 128 atoms): from 55 s (1 face) to 4.8 min (14 faces) on 16 vCPUs (AMD EPYC), summing to 6.8 min.", "r²SCAN relaxation in a fixed cell, 10 runs (cell with vacuum): from 19 s (24 atoms, 20 k-points, 4 steps) to 88 s (40 atoms, 20 k-points, 5 steps) on 16 vCPUs, summing to 7.1 min.", "r²SCAN single point, 13 runs (cell with vacuum): from 18 s (24 atoms, 25 k-points) to 92 s (40 atoms, 30 k-points) on 16 vCPUs, summing to 7.9 min.", "r²SCAN single point, 8 runs: from 29 s (24 atoms, 9 k-points, cell with vacuum) to 73 s (8 atoms, 210 k-points) on 4 vCPUs (Intel Xeon), summing to 6.7 min.", "r²SCAN single point with band energies, 5 runs (40 atoms, cell with vacuum): from 55 s (25 k-points, bands at 20 k-points) to 1.9 min (30 k-points, bands at 29 k-points) on 16 vCPUs, summing to 6.6 min.", "r²SCAN single point with band energies, 2 runs (8 atoms, bands at 1 k-point): 18 s (100 k-points) and 20 s (128 k-points) on 4 vCPUs (Intel Xeon).", "HSE06 single point (8 atoms, 100 k-points): 23 s on 16 vCPUs (AMD EPYC).", "HSE06 single point, 5 runs (24 atoms, 9 k-points, cell with vacuum): 36 to 49 s each on 16 vCPUs (AMD EPYC), summing to 3.5 min.", "Together these used 9.1 vCPU-hours.", "These runs were for 5 cuts of its faces together."]}}